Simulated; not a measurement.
{"series": "a molecule that passivates one dangling bond and frees an H atom (at H156, a dangling bond on Ga, backed by three N) in a stack of SiO₂ on the polar faces of Al₀.₂₅Ga₀.₇₅N, by the molecule", "what_changes": "the molecule", "about": "These values are gathered from the members' own records, and the series may have further members that aren't given here. A pair of members is compared in the methods that have both. The methods disagree on it if two put it in opposite orders, each by more than any stated margin, and it's otherwise too close to tell if one is within that margin. Signs are counted likewise. A percentage is null where the mean size is within the margin. Agreement between methods doesn't show that they're right.", "quantities": [{"quantity": "the barrier from the start, in eV", "methods_and_checks": ["Plane-wave PAW DFT, with waves that fade out about a cutoff of 510 eV and end at 561, the one k-point (¼, ¼, ¼) and 0.01 eV of Gaussian smearing. A learned potential proposed each route, and r²SCAN and HSE06 each relaxed its ends and its elastic band, unless a member's note says otherwise. The other hybrids are single points on HSE06's path, and the other functionals on r²SCAN's. Each member has its own lowest route, so the partner atoms can differ, as well as what the series changes. A route has a start and an end. Each is this route's own local minimum, with the reactants or the products side by side, and their lowest form can lie well under it. A site alone was relaxed once from the clean stack's structure, with no search for lower forms. Against 10 measured activation energies of H₂'s reaction with dangling bonds and of the H's loss, with zero-point terms, HSE06 was 0.35 eV off on average (16% of their size). That missed our marks, but beat predicting no change between like cases. The others' mean misses were: HISS 0.36 eV (17%), r²SCAN 0.39 eV (18%). At the Si and Ge of a channel, its barriers counted from H₂ in the gas were on average 0.33 eV too low (21%), and its energies to free an H atom 0.48 eV too high (18%). Some of the measured barriers count from H₂ dissolved in the oxide, which could move that first error by 0.1 eV (6%) either way. Those are all in Si, SiGe, SiC or SiO₂, and no other material's, passivant's or step's energy was checked."], "members": [{"member": "HCl", "note": "In HSE06 and r²SCAN the H that is given off ends bonded to O151, and not as a free atom. In HSE06 and r²SCAN the program warned that an end may lie above its minimum, which would make the barrier from it too low. In HSE06 and r²SCAN an atom over 5 Å away moves by over 0.4 Å between the ends, so the energies may include a change in the stack itself. In HSE06 the path from the end has to climb at least 1.27 eV out of a well past the top, which is more than its barrier. So no rate is given that way. In HSE06 the path passes a well of at least 1.27 eV, so it is more than one step, and only one of its tops was climbed. In HSE06 the path dips at least 1.27 eV under its start on that side of the top, so the barrier from that dip is higher. In r²SCAN the path passes a well of at least 0.84 eV, so it is more than one step, and only one of its tops was climbed. In r²SCAN the path dips at least 0.84 eV under its start on that side of the top, so the barrier from that dip is higher. The two paths differ in whether Ga150–O243 changes, so some of the functionals' spread may come from that.", "HSE06": 0.34, "HISS": 0.31, "LC-ωPBE": 0.37, "r²SCAN": 0.35, "r²SCAN+rVV10": 0.37, "RPBE": 0.68}, {"member": "H₂", "note": "In HSE06 and r²SCAN the start's H₂ is stretched, so it is bound to the site and not free. In HSE06 and r²SCAN the H that is given off ends bonded to O152, and not as a free atom.", "HSE06": 1.31, "HISS": 1.38, "LC-ωPBE": 1.28, "r²SCAN": 1.24, "r²SCAN+rVV10": 1.23, "RPBE": 1.3}], "agreement": {"margin": 0.05, "all methods": {"on_each_member's_sign": {"agree": 2, "disagree": 0}, "on_each_pair's_order": {"agree": 1, "disagree": 0}}, "HISS against HSE06": {"on_each_member's_sign": {"agree": 2, "disagree": 0}, "on_each_pair's_order": {"agree": 1, "disagree": 0}, "mean_difference": 0.02, "mean_absolute_difference_as_percent_of_the_mean_size": 6.1, "mean_absolute_difference_in_changes_between_members_as_percent_of_their_mean_size": 10.3}, "LC-ωPBE against HSE06": {"on_each_member's_sign": {"agree": 2, "disagree": 0}, "on_each_pair's_order": {"agree": 1, "disagree": 0}, "mean_difference": 0.0, "mean_absolute_difference_as_percent_of_the_mean_size": 3.6, "mean_absolute_difference_in_changes_between_members_as_percent_of_their_mean_size": 6.2}, "r²SCAN against HSE06": {"on_each_member's_sign": {"agree": 2, "disagree": 0}, "on_each_pair's_order": {"agree": 1, "disagree": 0}, "mean_difference": -0.03, "mean_absolute_difference_as_percent_of_the_mean_size": 4.8, "mean_absolute_difference_in_changes_between_members_as_percent_of_their_mean_size": 8.2}, "r²SCAN+rVV10 against HSE06": {"on_each_member's_sign": {"agree": 2, "disagree": 0}, "on_each_pair's_order": {"agree": 1, "disagree": 0}, "mean_difference": -0.025, "mean_absolute_difference_as_percent_of_the_mean_size": 6.7, "mean_absolute_difference_in_changes_between_members_as_percent_of_their_mean_size": 11.3}, "RPBE against HSE06": {"on_each_member's_sign": {"agree": 2, "disagree": 0}, "on_each_pair's_order": {"agree": 1, "disagree": 0}, "mean_difference": 0.165, "mean_absolute_difference_as_percent_of_the_mean_size": 21.2, "mean_absolute_difference_in_changes_between_members_as_percent_of_their_mean_size": 36.1}}}, {"quantity": "the reverse barrier, in eV", "methods_and_checks": ["Plane-wave PAW DFT, with waves that fade out about a cutoff of 510 eV and end at 561, the one k-point (¼, ¼, ¼) and 0.01 eV of Gaussian smearing. A learned potential proposed each route, and r²SCAN and HSE06 each relaxed its ends and its elastic band, unless a member's note says otherwise. The other hybrids are single points on HSE06's path, and the other functionals on r²SCAN's. Each member has its own lowest route, so the partner atoms can differ, as well as what the series changes. A route has a start and an end. Each is this route's own local minimum, with the reactants or the products side by side, and their lowest form can lie well under it. A site alone was relaxed once from the clean stack's structure, with no search for lower forms. Against 10 measured activation energies of H₂'s reaction with dangling bonds and of the H's loss, with zero-point terms, HSE06 was 0.35 eV off on average (16% of their size). That missed our marks, but beat predicting no change between like cases. The others' mean misses were: HISS 0.36 eV (17%), r²SCAN 0.39 eV (18%). At the Si and Ge of a channel, its barriers counted from H₂ in the gas were on average 0.33 eV too low (21%), and its energies to free an H atom 0.48 eV too high (18%). Some of the measured barriers count from H₂ dissolved in the oxide, which could move that first error by 0.1 eV (6%) either way. Those are all in Si, SiGe, SiC or SiO₂, and no other material's, passivant's or step's energy was checked."], "members": [{"member": "HCl", "note": "In HSE06 and r²SCAN the H that is given off ends bonded to O151, and not as a free atom. In HSE06 and r²SCAN the program warned that an end may lie above its minimum, which would make the barrier from it too low. In HSE06 and r²SCAN an atom over 5 Å away moves by over 0.4 Å between the ends, so the energies may include a change in the stack itself. In HSE06 the path from the end has to climb at least 1.27 eV out of a well past the top, which is more than its barrier. So no rate is given that way. In HSE06 the path passes a well of at least 1.27 eV, so it is more than one step, and only one of its tops was climbed. In HSE06 the path dips at least 1.27 eV under its start on that side of the top, so the barrier from that dip is higher. In r²SCAN the path passes a well of at least 0.84 eV, so it is more than one step, and only one of its tops was climbed. In r²SCAN the path dips at least 0.84 eV under its start on that side of the top, so the barrier from that dip is higher. The two paths differ in whether Ga150–O243 changes, so some of the functionals' spread may come from that.", "HSE06": 0.99, "HISS": 1.06, "LC-ωPBE": 1.03, "r²SCAN": 0.9, "r²SCAN+rVV10": 0.88, "RPBE": 0.93}, {"member": "H₂", "note": "In HSE06 and r²SCAN the start's H₂ is stretched, so it is bound to the site and not free. In HSE06 and r²SCAN the H that is given off ends bonded to O152, and not as a free atom.", "HSE06": 1.21, "HISS": 1.29, "LC-ωPBE": 1.24, "r²SCAN": 1.06, "r²SCAN+rVV10": 1.06, "RPBE": 1.06}], "agreement": {"margin": 0.05, "all methods": {"on_each_member's_sign": {"agree": 2, "disagree": 0}, "on_each_pair's_order": {"agree": 1, "disagree": 0}}, "HISS against HSE06": {"on_each_member's_sign": {"agree": 2, "disagree": 0}, "on_each_pair's_order": {"agree": 1, "disagree": 0}, "mean_difference": 0.075, "mean_absolute_difference_as_percent_of_the_mean_size": 6.8, "mean_absolute_difference_in_changes_between_members_as_percent_of_their_mean_size": 4.5}, "LC-ωPBE against HSE06": {"on_each_member's_sign": {"agree": 2, "disagree": 0}, "on_each_pair's_order": {"agree": 1, "disagree": 0}, "mean_difference": 0.035, "mean_absolute_difference_as_percent_of_the_mean_size": 3.2, "mean_absolute_difference_in_changes_between_members_as_percent_of_their_mean_size": 4.5}, "r²SCAN against HSE06": {"on_each_member's_sign": {"agree": 2, "disagree": 0}, "on_each_pair's_order": {"agree": 1, "disagree": 0}, "mean_difference": -0.12, "mean_absolute_difference_as_percent_of_the_mean_size": 10.9, "mean_absolute_difference_in_changes_between_members_as_percent_of_their_mean_size": 27.3}, "r²SCAN+rVV10 against HSE06": {"on_each_member's_sign": {"agree": 2, "disagree": 0}, "on_each_pair's_order": {"agree": 1, "disagree": 0}, "mean_difference": -0.13, "mean_absolute_difference_as_percent_of_the_mean_size": 11.8, "mean_absolute_difference_in_changes_between_members_as_percent_of_their_mean_size": 18.2}, "RPBE against HSE06": {"on_each_member's_sign": {"agree": 2, "disagree": 0}, "on_each_pair's_order": {"agree": 1, "disagree": 0}, "mean_difference": -0.105, "mean_absolute_difference_as_percent_of_the_mean_size": 9.5, "mean_absolute_difference_in_changes_between_members_as_percent_of_their_mean_size": 40.9}}}, {"quantity": "the reaction energy, in eV", "methods_and_checks": ["Plane-wave PAW DFT, with waves that fade out about a cutoff of 510 eV and end at 561, the one k-point (¼, ¼, ¼) and 0.01 eV of Gaussian smearing. A learned potential proposed each route, and r²SCAN and HSE06 each relaxed its ends and its elastic band, unless a member's note says otherwise. The other hybrids are single points on HSE06's path, and the other functionals on r²SCAN's. Each member has its own lowest route, so the partner atoms can differ, as well as what the series changes. A route has a start and an end. Each is this route's own local minimum, with the reactants or the products side by side, and their lowest form can lie well under it. A site alone was relaxed once from the clean stack's structure, with no search for lower forms. Against 10 measured activation energies of H₂'s reaction with dangling bonds and of the H's loss, with zero-point terms, HSE06 was 0.35 eV off on average (16% of their size). That missed our marks, but beat predicting no change between like cases. The others' mean misses were: HISS 0.36 eV (17%), r²SCAN 0.39 eV (18%). At the Si and Ge of a channel, its barriers counted from H₂ in the gas were on average 0.33 eV too low (21%), and its energies to free an H atom 0.48 eV too high (18%). Some of the measured barriers count from H₂ dissolved in the oxide, which could move that first error by 0.1 eV (6%) either way. Those are all in Si, SiGe, SiC or SiO₂, and no other material's, passivant's or step's energy was checked."], "members": [{"member": "HCl", "note": "In HSE06 and r²SCAN the H that is given off ends bonded to O151, and not as a free atom. In HSE06 and r²SCAN the program warned that an end may lie above its minimum, which would make the barrier from it too low. In HSE06 and r²SCAN an atom over 5 Å away moves by over 0.4 Å between the ends, so the energies may include a change in the stack itself. In HSE06 the path from the end has to climb at least 1.27 eV out of a well past the top, which is more than its barrier. So no rate is given that way. In HSE06 the path passes a well of at least 1.27 eV, so it is more than one step, and only one of its tops was climbed. In HSE06 the path dips at least 1.27 eV under its start on that side of the top, so the barrier from that dip is higher. In r²SCAN the path passes a well of at least 0.84 eV, so it is more than one step, and only one of its tops was climbed. In r²SCAN the path dips at least 0.84 eV under its start on that side of the top, so the barrier from that dip is higher. The two paths differ in whether Ga150–O243 changes, so some of the functionals' spread may come from that.", "HSE06": -0.65, "HISS": -0.75, "LC-ωPBE": -0.66, "r²SCAN": -0.54, "r²SCAN+rVV10": -0.51, "RPBE": -0.25}, {"member": "H₂", "note": "In HSE06 and r²SCAN the start's H₂ is stretched, so it is bound to the site and not free. In HSE06 and r²SCAN the H that is given off ends bonded to O152, and not as a free atom.", "HSE06": 0.1, "HISS": 0.09, "LC-ωPBE": 0.04, "r²SCAN": 0.18, "r²SCAN+rVV10": 0.17, "RPBE": 0.24}], "agreement": {"margin": 0.05, "all methods": {"on_each_member's_sign": {"agree": 1, "disagree": 0, "too_close_to_tell": 1}, "on_each_pair's_order": {"agree": 1, "disagree": 0}}, "HISS against HSE06": {"on_each_member's_sign": {"agree": 2, "disagree": 0}, "on_each_pair's_order": {"agree": 1, "disagree": 0}, "mean_difference": -0.055, "mean_absolute_difference_as_percent_of_the_mean_size": 14.7, "mean_absolute_difference_in_changes_between_members_as_percent_of_their_mean_size": 12.0}, "LC-ωPBE against HSE06": {"on_each_member's_sign": {"agree": 1, "disagree": 0, "too_close_to_tell": 1}, "on_each_pair's_order": {"agree": 1, "disagree": 0}, "mean_difference": -0.035, "mean_absolute_difference_as_percent_of_the_mean_size": 9.3, "mean_absolute_difference_in_changes_between_members_as_percent_of_their_mean_size": 6.7}, "r²SCAN against HSE06": {"on_each_member's_sign": {"agree": 2, "disagree": 0}, "on_each_pair's_order": {"agree": 1, "disagree": 0}, "mean_difference": 0.095, "mean_absolute_difference_as_percent_of_the_mean_size": 25.3, "mean_absolute_difference_in_changes_between_members_as_percent_of_their_mean_size": 4.0}, "r²SCAN+rVV10 against HSE06": {"on_each_member's_sign": {"agree": 2, "disagree": 0}, "on_each_pair's_order": {"agree": 1, "disagree": 0}, "mean_difference": 0.105, "mean_absolute_difference_as_percent_of_the_mean_size": 28.0, "mean_absolute_difference_in_changes_between_members_as_percent_of_their_mean_size": 9.3}, "RPBE against HSE06": {"on_each_member's_sign": {"agree": 2, "disagree": 0}, "on_each_pair's_order": {"agree": 1, "disagree": 0}, "mean_difference": 0.27, "mean_absolute_difference_as_percent_of_the_mean_size": 72.0, "mean_absolute_difference_in_changes_between_members_as_percent_of_their_mean_size": 34.7}}}, {"quantity": "the top's height over the separated reactants, with the site neutral, any molecule in the gas and any carrier at the band edge of Al₀.₂₅Ga₀.₇₅N, in eV", "methods_and_checks": ["Plane-wave PAW DFT, with waves that fade out about a cutoff of 510 eV and end at 561, the one k-point (¼, ¼, ¼) and 0.01 eV of Gaussian smearing. A learned potential proposed each route, and r²SCAN and HSE06 each relaxed its ends and its elastic band, unless a member's note says otherwise. The other hybrids are single points on HSE06's path, and the other functionals on r²SCAN's. Each member has its own lowest route, so the partner atoms can differ, as well as what the series changes. A route has a start and an end. Each is this route's own local minimum, with the reactants or the products side by side, and their lowest form can lie well under it. A site alone was relaxed once from the clean stack's structure, with no search for lower forms. Against 10 measured activation energies of H₂'s reaction with dangling bonds and of the H's loss, with zero-point terms, HSE06 was 0.35 eV off on average (16% of their size). That missed our marks, but beat predicting no change between like cases. The others' mean misses were: HISS 0.36 eV (17%), r²SCAN 0.39 eV (18%). At the Si and Ge of a channel, its barriers counted from H₂ in the gas were on average 0.33 eV too low (21%), and its energies to free an H atom 0.48 eV too high (18%). Some of the measured barriers count from H₂ dissolved in the oxide, which could move that first error by 0.1 eV (6%) either way. Those are all in Si, SiGe, SiC or SiO₂, and no other material's, passivant's or step's energy was checked."], "members": [{"member": "HCl", "note": "In HSE06 and r²SCAN the H that is given off ends bonded to O151, and not as a free atom. In HSE06 and r²SCAN the program warned that an end may lie above its minimum, which would make the barrier from it too low. In HSE06 and r²SCAN an atom over 5 Å away moves by over 0.4 Å between the ends, so the energies may include a change in the stack itself. In HSE06 the path from the end has to climb at least 1.27 eV out of a well past the top, which is more than its barrier. So no rate is given that way. In HSE06 the path passes a well of at least 1.27 eV, so it is more than one step, and only one of its tops was climbed. In HSE06 the path dips at least 1.27 eV under its start on that side of the top, so the barrier from that dip is higher. In r²SCAN the path passes a well of at least 0.84 eV, so it is more than one step, and only one of its tops was climbed. In r²SCAN the path dips at least 0.84 eV under its start on that side of the top, so the barrier from that dip is higher. The two paths differ in whether Ga150–O243 changes, so some of the functionals' spread may come from that.", "HSE06": 0.97, "HISS": 0.85, "LC-ωPBE": 0.94, "r²SCAN": 0.68, "r²SCAN+rVV10": 0.37, "RPBE": 1.87}, {"member": "H₂", "note": "In HSE06 and r²SCAN the start's H₂ is stretched, so it is bound to the site and not free. In HSE06 and r²SCAN the H that is given off ends bonded to O152, and not as a free atom.", "HSE06": 1.07, "HISS": 1.03, "LC-ωPBE": 0.99, "r²SCAN": 0.96, "r²SCAN+rVV10": 0.85, "RPBE": 1.41}], "agreement": {"margin": 0.05, "all methods": {"on_each_member's_sign": {"agree": 2, "disagree": 0}, "on_each_pair's_order": {"agree": 0, "disagree": 1}}, "HISS against HSE06": {"on_each_member's_sign": {"agree": 2, "disagree": 0}, "on_each_pair's_order": {"agree": 1, "disagree": 0}, "mean_difference": -0.08, "mean_absolute_difference_as_percent_of_the_mean_size": 7.8, "mean_absolute_difference_in_changes_between_members_as_percent_of_their_mean_size": 80.0}, "LC-ωPBE against HSE06": {"on_each_member's_sign": {"agree": 2, "disagree": 0}, "on_each_pair's_order": {"agree": 0, "disagree": 0, "too_close_to_tell": 1}, "mean_difference": -0.055, "mean_absolute_difference_as_percent_of_the_mean_size": 5.4, "mean_absolute_difference_in_changes_between_members_as_percent_of_their_mean_size": 50.0}, "r²SCAN against HSE06": {"on_each_member's_sign": {"agree": 2, "disagree": 0}, "on_each_pair's_order": {"agree": 1, "disagree": 0}, "mean_difference": -0.2, "mean_absolute_difference_as_percent_of_the_mean_size": 19.6, "mean_absolute_difference_in_changes_between_members_as_percent_of_their_mean_size": 180.0}, "r²SCAN+rVV10 against HSE06": {"on_each_member's_sign": {"agree": 2, "disagree": 0}, "on_each_pair's_order": {"agree": 1, "disagree": 0}, "mean_difference": -0.41, "mean_absolute_difference_as_percent_of_the_mean_size": 40.2, "mean_absolute_difference_in_changes_between_members_as_percent_of_their_mean_size": 380.0}, "RPBE against HSE06": {"on_each_member's_sign": {"agree": 2, "disagree": 0}, "on_each_pair's_order": {"agree": 0, "disagree": 1}, "mean_difference": 0.62, "mean_absolute_difference_as_percent_of_the_mean_size": 60.8, "mean_absolute_difference_in_changes_between_members_as_percent_of_their_mean_size": 560.0}}}]}